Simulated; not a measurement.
{"formula": "MnRhP", "space_group": "Pnma", "property": "plasma frequency and Fermi velocity", "method": {"name": "r²SCAN", "program": "The DFT code and BoltzTraP2 26.3.1", "known_error": "In our tests on 28 metals, its plasma frequencies missed the measured ones by 13% in the median and were mostly too high, most of all in the magnets Fe and FeSn, at 1.7 and 2.6 times the measured."}, "notes": ["BoltzTraP2 interpolated the bands from 224 irreducible k-points. The sums over the Fermi surface are at 300 K, without spin–orbit coupling. The plasma frequency is Drude's, unscreened. All electrons are taken to have one mean free path λ, which isn't calculated. Correlations that make electrons heavier are left out.", "These are the figures of the magnetic order that is given, and can change much with that order.", "The remaining notes are on the crystal's structure and ground state.", "r²SCAN can give a metal moments that are too large, or that the real one lacks, and can choose the wrong order.", "r²SCAN's large moments on Mn made several metals' volumes over 5% too large in our tests."], "structure": {"cell": {"a": 6.191, "b": 3.653, "c": 7.095}, "sites": [["Mn", "4c", 0.0294, 0.25, 0.1671], ["Rh", "4c", 0.1503, 0.25, 0.5694], ["P", "4c", 0.26, 0.25, 0.8775]], "relaxed_in": "r²SCAN", "starting_structure": "a calculated one from the Open Quantum Materials Database"}, "values": {"plasma_frequency_eV": 2.92, "rms_fermi_velocity_1e5_m_per_s": 3.49, "resistivity_times_mean_free_path_1e-16_ohm_m2": 23.2, "lowest_plasma_frequency_eV": 2.67, "highest_plasma_frequency_eV": 3.29, "resistivity_times_mean_free_path_along_best_axis_1e-16_ohm_m2": 17.8, "resistivity_times_mean_free_path_along_worst_axis_1e-16_ohm_m2": 30.4, "spin_polarisation_of_current_percent": 39}, "ground_state": {"method": "r²SCAN", "program": "dft", "energy_above_hull_meV_per_atom": 0, "magnetic_order": "ferromagnetic"}, "notes_on_the_results": {"notes": ["The plasma frequency is 3.29 eV along a, 2.75 along b and 2.67 along c, with a root mean square of 2.92.", "The resistivity times λ is 17.8 × 10⁻¹⁶ Ω m² along a, 25.0 along b and 30.4 along c, with a harmonic mean of 23.2.", "The mean plasma frequency is 2.44 eV for the majority spin and 1.61 eV for the minority spin, which add in squares. In these sums the two spins have 0.14 and 0.22 states per eV and atom, with root-mean-square velocities of 4.62 and 2.47 × 10⁵ m/s. With one relaxation time, the current's spin polarisation is 39%, in favour of the majority spin."]}, "run_times": {"this_property": ["r²SCAN single point with band energies, 3 runs (12 atoms, 540 k-points, spin-polarised): from 25 s (bands at 224 k-points) to 29 s (bands at 320 k-points) on 16 vCPUs (AMD EPYC), summing to 82 s.", "BoltzTraP2, band interpolation and Boltzmann transport, 2 runs (12 atoms): 5 s (11 bands, 224 irreducible k-points) and 6 s (10 bands, 90 irreducible k-points) on 4 vCPUs.", "Together these used 23 vCPU-minutes."]}}